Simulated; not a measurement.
{"formula": "GdTbCu2O2Te2", "space_group": "P4mm", "property": "relaxed structure and formation energy", "method": {"name": "r²SCAN", "program": "our DFT code", "known_error": "On compounds of trivalent lanthanides with 4f in the core in our tests, it missed measured volumes by 1.5% and five formation enthalpies by 0.1 eV per atom on average. Its competing phases and elements may have used any of our builds. Put on one zero, their energies agreed within 0.13 meV per atom in nine of ten, but about one magnetic run in fifty ended in another state."}, "notes": ["A learned potential took the relaxation's first steps, and DFT finished it. No distortion of lower symmetry was looked for, except any that an order of spins or orbitals brings, so the crystal may be unstable against one.", "The values with spin–orbit coupling rest on a further run, with no atom moved and the spins started along c. All the others leave it out.", "The hull is built from a list of measured and predicted phases of these elements, in the same method. Most of those were relaxed by a learned potential and then loosely by DFT, which in a few left the potential's cell as it was.", "A label such as Te1 counts that element's sites, in the structure's order.", "Our list of phases has no other structure of this formula, so none was compared.", "Tb is calculated as trivalent, with its 4f electrons held in the core, so their moment and levels are left out. Its PAW file is pslibrary's, regenerated with an added f projector that was set by agreement with VASP.", "Holding 4f in the core leaves false steps in formation energy from one lanthanide to the next. In our tests against measurement, and relative to La₂O₃, the sesquioxides in plain r²SCAN are bound too weakly by 0.4 eV for each Pr, 0.25 for Nd and 0.1 for Sm, and too strongly by up to 0.1 for Tb to Er and 0.2 for Tm. Gd's and Lu's, with 4f in the valence, are 0.15 and 0.2 too weak on that scale. The steps are smaller in alloys. The energy above the hull mostly cancels these steps. A frozen 4f shell overstates the lanthanides' contraction. In our r²SCAN tests against measured cells, insulators' volumes were typically 2% too large with Pr or Nd and 1 to 2% too small with Dy to Tm, against 0.5% too large with Y, La or Lu. Tb's filled 4f level can really lie above the anions' bands, and narrow the gap greatly. Tb₂O₃'s measured optical gap is 3.8 eV (quoted by Gillen et al., arXiv:1208.0503), while in our test HSE06 gave 5.1 with Tb's 4f shell frozen.", "Its gap is called direct or indirect in the zone of the magnetic cell, which is twice as large as the crystal's primitive cell and folds its bands.", "The formation energy isn't corrected for spin–orbit coupling.", "The gap in r²SCAN is typically 20 to 30% too narrow, by our tests.", "With spin–orbit coupling a gap in r²SCAN is usually too narrow, so it needn't be nearer the real one than the gap without.", "Its values with spin–orbit coupling are our DFT code's without it, plus the changes that VASP finds in r²SCAN, since our DFT code can't add it with our PAW files that hold 4f electrons in the core.", "r²SCAN can choose the wrong magnetic order, or give one to a crystal that really has none."], "structure": {"cell": {"a": 4.006, "c": 9.381}, "sites": [["Gd", "1a", 0, 0, 0], ["Tb", "1b", 0.5, 0.5, 0.2337], ["Cu", "2c", 0.5, 0, 0.6175], ["O", "2c", 0.5, 0, 0.1192], ["Te", "1a", 0, 0, 0.4331], ["Te", "1b", 0.5, 0.5, 0.8018]], "relaxed_in": "r²SCAN", "before_relaxation": {"source": "a calculated one from the Open Quantum Materials Database", "space_group": "P4mm", "cell": {"a": 4.012, "c": 9.371}, "sites": [["Gd", "1a", 0, 0, 0], ["Tb", "1b", 0.5, 0.5, 0.2335], ["Cu", "2c", 0.5, 0, 0.6173], ["O", "2c", 0.5, 0, 0.1181], ["Te", "1a", 0, 0, 0.4315], ["Te", "1b", 0.5, 0.5, 0.803]]}}, "values": {"formation_energy_eV_per_atom": -2.014, "energy_above_hull_meV_per_atom": 37, "band_gap_eV": 1.61, "gap_is_direct": true, "least_direct_gap_eV": 1.61, "density_g_per_cm3": 8.06, "volume_Å3_per_atom": 18.82, "magnetic_order_without_the_4f_moments_of_Tb": "antiferromagnetic", "kind_of_order_is_decided_in_this_method": true, "net_moment_without_the_4f_moments_of_Tb_μB_per_formula_unit": 0.0, "band_gap_with_spin_orbit_eV": 1.39, "dimensions_of_bonding": 3, "is_polar": true, "nearest_neighbours_Å": {"Tb–O": 2.27, "Gd–O": 2.29, "Cu–Te": 2.65}, "neighbours": {"Gd": "4 O at 2.29 Å and 4 Te at 3.39 Å [GdO₄Te₄ square antiprism; 1 more Te at 4.06 Å]", "Tb": "4 O at 2.27 Å and 4 Te at 3.39 Å [TbO₄Te₄ square antiprism; 1 more Te at 4.05 Å]", "Cu": "4 Te at 2.65 Å and 4 Cu at 2.83 Å [CuTe₄ tetrahedron, angles 98 to 115°]", "O": "2 Tb at 2.27 Å and 2 Gd at 2.29 Å", "Te1": "4 Cu at 2.65 Å and 4 Tb at 3.39 Å", "Te2": "4 Cu at 2.65 Å and 4 Gd at 3.39 Å"}, "shortest_distances_of_other_pairs_Å": {"Gd–Tb": 3.58}, "lowest_mixture_of_other_formulas": [{"formula": "Cu7Te4", "space_group": "P-3m1", "share_of_atoms": 0.344, "formation_energy_eV_per_atom": -0.081, "structure_is_from": "OQMD"}, {"formula": "Gd2O2Te", "space_group": "I4/mmm", "share_of_atoms": 0.312, "formation_energy_eV_per_atom": -3.189, "structure_is_from": "the Materials Project"}, {"formula": "Tb2O2Te", "space_group": "I4/mmm", "share_of_atoms": 0.312, "formation_energy_eV_per_atom": -3.285, "structure_is_from": "the Materials Project"}, {"formula": "Cu", "share_of_atoms": 0.031}], "energy_above_that_mixture_meV_per_atom": 37}, "notes_on_the_results": {"notes": ["Through its 4 O and 4 Te, Gd shares faces with 4 Gd, edges with 4 Tb and 4 Cu, and corners with 4 Gd and 8 Cu. Through its 4 O and 4 Te, Tb shares faces with 4 Tb, edges with 4 Gd and 4 Cu, and corners with 4 Tb and 8 Cu. Through its 4 Te, Cu shares edges with 2 Gd, 2 Tb and 4 Cu, and corners with 4 Gd, 4 Tb and 4 Cu (Cu–Te–Cu 98°).", "The formation energy is relative to ferromagnetic hcp Gd, hcp Tb (taken without spin, though weak 5d moments would lower that metal by about 20 meV per atom in r²SCAN with 4f frozen), fcc Cu, O₂ molecules and trigonal Te.", "In VASP's r²SCAN, the gap with spin–orbit coupling is 1.25 eV, against 1.46 eV without it. Its band edges weren't searched for again with spin–orbit coupling, so its gap with that may be too wide."]}, "run_times": {"relaxation_and_ground_state": ["The learned potential PET-OMat, first guess at the structure, which DFT may not use (8 atoms): 13 s on 4 vCPUs (Intel Xeon).", "Our DFT code, r²SCAN single point, 10 runs (spin-polarised): from 22 s (8 atoms, 75 k-points, light settings) to 2.1 min (16 atoms, 128 k-points) on 4 vCPUs (Intel Xeon), summing to 8.7 min.", "Our DFT code, r²SCAN relaxation (8 atoms, 64 k-points, spin-polarised, 6 steps): 68 s on 4 vCPUs (Intel Xeon).", "Our DFT code, r²SCAN single point with band energies, 2 runs (16 atoms, 128 k-points, spin-polarised): 14 s (bands at 21 k-points) and 34 s (bands at 43 k-points) on 16 vCPUs."]}}